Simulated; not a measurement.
{"formula": "Pu4Cl5F4", "space_group": "I4/m", "property": "relaxed structure and formation energy", "method": {"name": "r²SCAN", "program": "dft", "known_error": "On compounds of Pa to Cm in our tests, with or without rVV10, it missed over 50 measured formation enthalpies by 0.07 to 0.08 eV per atom and 147 volumes by 2.2% on average."}, "notes": ["A learned potential took the relaxation's first steps, and DFT finished it. No distortion of lower symmetry was looked for, except any that an order of spins or orbitals brings, so the crystal may be unstable against one.", "The values with spin–orbit coupling rest on a further run, with no atom moved and the spins started along c. All the others leave it out. With Pa to Cm we haven't tested the coupling's effect on the formation energy against measurement, and it can differ much between functionals and between programs.", "The hull is built from a list of measured and predicted phases of these elements, in the same method. Most of those were relaxed by a learned potential and then loosely by DFT, which in a few left the potential's cell as it was.", "In our tests the cohesive energies of Th to Cm missed by up to 1 eV per atom.", "The density takes Pu's mass number as 244.", "A label such as Cl1 counts that element's sites, in the structure's order.", "The formation energy is relative to distorted δ-Pu (not its usual form, antiferromagnetic in r²SCAN, unlike the real metal), Cl₂ molecules and F₂ molecules.", "Our list of phases has no other structure of this formula, so none was compared.", "A partly filled 5f shell has several states in r²SCAN, and a calculation can end in one that is up to 0.1 eV per atom above the lowest, with another gap and another ranking of the magnetic orders. In our tests, r²SCAN's volumes for metals with moments on plutonium ran from 6% too small to 10% too large.", "The moments on plutonium are the spins alone, without the orbital moment, which opposes the spin and is usually as large or larger. The real moments on plutonium, and their order, may be quite different, and in many such metals they vanish. With five 5f electrons plutonium's real moment is about 1 μB at most, and with six it is zero, so a larger spin here doesn't mean a larger real moment.", "Plutonium has no stable isotope, so this crystal is radioactive.", "Without a U, r²SCAN can turn an insulating oxide or halide with moments into a metal.", "r²SCAN can give a metal moments that are too large, or that the real one lacks, and can choose the wrong order."], "caution": "Some of these results are doubtful; see the notes after them.", "values": {"formation_energy_eV_per_atom": -3.062, "energy_above_hull_meV_per_atom": 0, "cohesive_energy_eV_per_atom": 4.83, "band_gap_eV": 0.0, "states_at_fermi_level_per_eV_per_atom": 0.8, "unenhanced_sommerfeld_coefficient_mJ_per_K2_per_mol_of_atoms": 1.9, "density_g_per_cm3": 7.99, "volume_Å3_per_atom": 19.66, "magnetic_order": "ferromagnetic", "kind_of_order_is_decided_in_this_method": false, "net_moment_μB_per_formula_unit": 23.0, "formation_energy_with_spin_orbit_eV_per_atom": -2.969, "band_gap_with_spin_orbit_eV": 0.0, "states_at_fermi_level_with_spin_orbit_per_eV_per_atom": 0.9, "dimensions_of_bonding": 3, "is_polar": false, "nearest_neighbours_Å": {"Pu–F": 2.44, "Pu–Cl": 2.95}, "neighbours": {"Pu": "3 F (1 at 2.44 and 2 at 2.48 Å) and 6 Cl at 2.95 to 3.10 Å", "Cl1": "4 Pu at 3.04 Å", "Cl2": "5 Pu (1 at 2.95, 2 at 2.98 and 2 at 3.10 Å)", "F": "3 Pu (1 at 2.44 and 2 at 2.48 Å)"}, "lowest_mixture_of_other_formulas": [{"formula": "Pu2ClF4", "space_group": "R-3m", "share_of_atoms": 0.538, "formation_energy_eV_per_atom": -3.711, "structure_is_from": "Alexandria"}, {"formula": "Pu2Cl5", "space_group": "C2/c", "share_of_atoms": 0.431, "formation_energy_eV_per_atom": -2.467, "structure_is_from": "OQMD"}, {"formula": "Pu", "space_group": "C2/m", "share_of_atoms": 0.031, "formation_energy_eV_per_atom": -0.025, "lies_below_the_elements_reference": true, "structure_is_from": "the Materials Project"}], "energy_above_that_mixture_meV_per_atom": 0}, "structure": {"cell": {"a": 11.104, "c": 4.145}, "sites": [["Pu", "8h", 0.0471, 0.2697, 0], ["Cl", "2a", 0, 0, 0], ["Cl", "8h", 0.295, 0.3655, 0], ["F", "8h", 0.1122, 0.5792, 0]], "relaxed_in": "r²SCAN", "before_relaxation": {"source": "a calculated one from the Alexandria database", "space_group": "I4/m", "cell": {"a": 11.15, "c": 4.108}, "sites": [["Pu", "8h", 0.0484, 0.2676, 0], ["Cl", "2a", 0, 0, 0], ["Cl", "8h", 0.2949, 0.3651, 0], ["F", "8h", 0.1127, 0.5815, 0]]}}, "notes_on_the_results": {"notes": ["The states at the Fermi level are averaged over about 0.1 eV. Its bands overlap so little that this average may be what gives it most of them, so they and the Sommerfeld coefficient are only rough.", "Through its 6 Cl and 3 F, Pu shares faces with 4 Pu, edges with 6 Pu, and corners with 5 Pu.", "The relaxed crystal is itself among the listed phases, one from Alexandria.", "The magnetic order is undecided, since an order that lay near or below parallel spins in rougher runs has no final run on this structure.", "A distortion to a lower symmetry strains the crystal by up to 1.0% and shifts atoms by up to 0.06 Å, which is averaged out in the structure that is given. Before that averaging, half of Pu has 3 F (1 at 2.43 and 2 at 2.49 Å) and half has 3 F (1 at 2.45 and 2 at 2.46 Å).", "Any gap is under 0.05 eV, as the valence and conduction bands touch or nearly do. They are at most 0.01 eV apart. DFT can miss strong correlation in the 5f bands of plutonium, so the real states at the Fermi level may be quite different."]}, "run_times": {"relaxation_and_ground_state": ["The learned potential PET-OMat, first guess at the structure, which DFT may not use (13 atoms): 7 s on 4 vCPUs (AMD EPYC).", "r²SCAN single point, 2 runs (13 atoms, spin-polarised): 74 s (48 k-points) and 94 s (135 k-points, light settings) on 4 vCPUs (Intel Xeon).", "r²SCAN single point, 22 runs (spin-polarised): from 30 s (13 atoms, 160 k-points, light settings) to 33 min (26 atoms, 192 k-points) on 16 vCPUs, summing to 1.9 h.", "r²SCAN single point (26 atoms, 192 k-points, spin-polarised): 34 min on 32 vCPUs (Intel Xeon).", "r²SCAN relaxation, 4 runs (spin-polarised): from 2.7 min (13 atoms, 160 k-points, 7 steps) to 24 min (13 atoms, 160 k-points, 6 steps) on 16 vCPUs (Intel Xeon), summing to 55 min.", "r²SCAN relaxation, 3 runs (spin-polarised): from 10 min (13 atoms, 375 k-points, 2 steps) to 63 min (26 atoms, 192 k-points, 6 steps) on 32 vCPUs, summing to 92 min.", "r²SCAN relaxation, with its SCF unconverged (13 atoms, 160 k-points, spin-polarised): 86 s on 16 vCPUs (AMD EPYC).", "r²SCAN single point with band energies, 3 runs (13 atoms, 384 k-points, spin-polarised): from 3.2 min (bands at 33 k-points) to 11 min (bands at 272 k-points) on 16 vCPUs, summing to 24 min.", "r²SCAN single point with density of states (13 atoms, 81 k-points, 648-point k-mesh for the density of states, spin-polarised): 4.4 min on 16 vCPUs (Intel Xeon).", "r²SCAN+SOC single point with density of states (13 atoms, 81 k-points, 648-point k-mesh for the density of states): 50 min on 16 vCPUs (Intel Xeon).", "Together these used 134 vCPU-hours."]}}